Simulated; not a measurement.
{"formula": "K2ThP2", "space_group": "P-3m1", "property": "band gap", "method": {"name": "HSE06, without phonons or spin–orbit coupling, but for the values that name the coupling", "program": "dft", "known_error": "In our tests on 150 semiconductors to which it gave 1 to 4 eV, HSE06 missed the measured gap by 0.3 eV on average, and was up to about 1 eV too narrow in ionic ones."}, "notes": ["HSE06's band edges were sought on its k-mesh, at points where the ground state's bands lie at or near their edges, and where its own levels pointed to a narrower gap. So a place that symmetry doesn't fix is usually taken from those bands, and is only rough.", "The change that spin–orbit coupling makes to the gap is from HSE06 made self-consistent with it.", "In our tests on 16 gaps under 4 eV, HSE06 with the coupling was 0.2 eV narrower than measured on average, and it can be 1 eV narrower in an ionic crystal.", "Coordinates of k are in the reciprocal axes of the conventional cell."], "caution": "The crystal's structure or ground state is in some doubt; see the notes after the results.", "structure": {"cell": {"a": 4.479, "c": 8.462}, "sites": [["K", "2d", "1/3", "2/3", 0.3744], ["Th", "1a", 0, 0, 0], ["P", "2d", "1/3", "2/3", 0.8259]], "relaxed_in": "r²SCAN+rVV10", "starting_structure": "a calculated one from the Alexandria database"}, "values": {"band_gap_eV": 1.74, "gap_type": "indirect", "valence_top_at": "A", "conduction_bottom_at": "M", "least_direct_gap_eV": 1.93, "least_direct_gap_at": "near k = (0, 0.3, 0.47)", "band_gap_with_spin_orbit_eV": 1.67, "least_direct_gap_with_spin_orbit_eV": 1.91}, "ground_state": {"method": "r²SCAN+rVV10", "program": "dft", "energy_above_hull_meV_per_atom": 61, "band_gap_eV": 1.42, "band_gap_with_spin_orbit_eV": 1.39, "magnetic_order": "none"}, "notes_on_the_results": {"notes": ["The remaining notes are on the crystal's structure and ground state.", "The crystal's relaxation moved far from the starting structure."]}, "run_times": {"this_property": ["HSE06 single point with band energies, 2 runs (5 atoms, bands at 2 k-points): 10 s (36 k-points) and 23 s (144 k-points) on 16 vCPUs (Intel Xeon).", "HSE06+SOC single point with band energies (5 atoms, 36 k-points, bands at 2 k-points): 48 s on 16 vCPUs (Intel Xeon).", "Together these used 22 vCPU-minutes."]}}